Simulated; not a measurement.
{"material": "amorphous SiO₂/largely crystalline HfO₂ with an oxide layer of 50% Mg and 50% Nb", "family": "dipole layers between amorphous silica and largely crystalline hafnia", "design": {"dopant": "Nb", "codopant": "Mg", "share": 50}, "added_cations_1e14_per_cm2": {"Mg": 3.63, "Nb": 3.63}, "method": "Learned potentials made this structure. NEP89 quenched the two films, and PET-MAD relaxed them, and then, with every mass set to 25 u, melted the middle of the stack at 5000 K, held it at 3200 K for 4.5 ps, cooled it to 1400 K in 9 ps and then to 100 K, and relaxed it. r²SCAN at 500 eV (PAW, Γ point, dipole correction) then relaxed it for up to 12 steps, towards 0.12 eV/Å. Atoms tagged 0 stayed where the potentials put them, and those tagged 2 moved as one body. The undoped stacks' and crystalline oxides' values were calculated beforehand in the DFT code, with the same PAW files. A threshold shift is the vacuum step of a blank, which is the same stack with a layer of HfO₂, less this stack's.", "check_against_measurements": "This method missed its check: for six elements, differences between mean shifts were 0.32 V off, where 0.25 was allowed and predicting no change gives 0.44. That supports a large change's direction, and not its size. The other quantities are unchecked. No measured shift was compared for Nb.", "limits": "There is no silicon channel, gate metal or fixed charge, and the layer was put at the interface by hand. The potentials have no explicit long-range electrostatics. PET-MAD's energies favour large dipoles more than r²SCAN's do, so it probably exaggerates differences between layers. The slab's free faces can set its gap. The melt's height is fixed by an assumed volume for each oxide, which the added thickness mostly repeats.", "note": "This is one small glass. Its step scatters from glass to glass by 0.6 to 1.2 V, depending on the layer, so only the mean of many is a prediction. A state's shares are as the DFT code divides it among the atoms, and another division would give other shares.", "zero_of_the_shifts": "The blank only adds HfO₂ to HfO₂, which should shift nothing, yet its vacuum step lies 0.26 ± 0.05 V from that of the stack with no layer, for an unknown cause. So the zero of these shifts is unsure by about that much, and those from the blank were mostly more negative than the measured ones. This layer's mean shift is negative from the blank and positive from the stack with no layer, so the calculation doesn't show which way it moves a threshold.", "threshold_shift_of_all_cells_V": {"mean": -0.062, "standard_error": 0.082, "cells": 128, "mean_from_the_stack_with_no_layer": 0.203}, "r2SCAN": {"vacuum_step_hafnia_less_silica_eV": -1.79, "slab_gap_eV": 2.516, "highest_filled_state_shares": {"Si": 0.04, "O": 0.95, "Hf": 0.0, "Mg": 0.01, "Nb": 0.0}, "lowest_empty_state_shares": {"Si": 0.0, "O": 0.33, "Hf": 0.04, "Mg": 0.0, "Nb": 0.62}, "threshold_shift_V": 0.282, "largest_force_left_eV_per_angstrom": 0.086, "dopants": {"Mg": {"effective_coordination_number": 4.05, "oxygen_bond_angstrom": 2.021, "share_of_its_oxygens_on_Si": 0.65, "share_of_its_oxygens_on_Hf": 0.47}, "Nb": {"effective_coordination_number": 4.23, "oxygen_bond_angstrom": 1.885, "share_of_its_oxygens_on_Si": 0.12, "share_of_its_oxygens_on_Hf": 0.69}}, "Si_O_Si_bridges": 43, "oxygens_on_one_Si": 10, "O_O_bonds": 0}, "structure_from_the_learned_potentials": {"cell_angstrom": [10.5, 10.5, 29.0], "elements": "Si O O O O O O Si O Si O O Si O Si Si O O O O O O O Si O Si Si Si O Si O O Si O Si O O O Si Si O O O O O O Si Si O O O O O O Si Si O O O O O Si Si O O O O Si O Si O Si O Hf Hf O Hf Hf Hf O O Hf Hf O O Hf Hf O Hf O O O O O O O Hf O Hf Hf O O O Hf O O O O O O Hf O O Hf O O O Hf O O O Hf O O O Hf O Hf O O O O O O O Hf Hf O Hf Hf O O O O O O O Mg O O O O Mg Nb O Nb O O O O Nb Nb Mg O Mg O", "tags": "0001010101010001011001101010100111000001011010011110001100101100101111101222212122212212112121222111122122112211111112222221122111212121122121111111111111111111111111", "positions_angstrom": [[4.192, 7.309, 6.245], [10.113, 2.678, 6.921], [5.676, 0.878, 5.123], [3.865, 5.805, 12.724], [7.445, 2.252, 6.628], [1.336, 9.418, 12.665], [2.158, 2.069, 6.399], [3.767, 8.934, 10.839], [2.629, 6.923, 6.017], [3.155, 2.768, 13.731], [1.363, 6.406, 8.345], [2.483, 8.104, 10.25], [7.486, 5.762, 8.579], [6.693, 7.176, 8.466], [5.198, 10.013, 5.942], [9.042, 0.203, 9.606], [8.448, 8.192, 6.378], [7.558, 5.269, 10.098], [8.963, 5.538, 12.236], [10.499, 6.681, 5.978], [5.989, 3.708, 5.255], [1.51, 1.97, 10.953], [1.043, 6.179, 12.893], [3.377, 1.341, 7.195], [9.504, 7.941, 12.802], [1.363, 6.176, 6.718], [7.194, 0.607, 12.107], [5.959, 2.256, 6.005], [5.853, 0.799, 11.2], [1.162, 3.162, 7.081], [6.44, 9.789, 6.963], [6.474, 4.353, 12.404], [1.55, 6.767, 9.897], [0.084, 6.966, 10.576], [8.837, 1.728, 7.226], [5.156, 6.067, 5.885], [8.263, 9.516, 8.781], [6.666, 4.734, 7.625], [5.213, 7.354, 9.083], [2.332, 5.313, 12.32], [4.788, 8.552, 5.339], [3.626, 7.037, 15.86], [4.832, 6.304, 10.283], [4.737, 2.256, 7.105], [3.924, 2.559, 10.279], [1.644, 3.34, 8.637], [6.424, 5.077, 6.031], [4.362, 1.384, 11.294], [7.234, 9.941, 13.259], [0.054, 10.305, 9.692], [2.233, 3.85, 12.97], [8.926, 6.031, 7.896], [8.643, 1.626, 8.833], [3.774, 10.405, 6.611], [2.697, 0.818, 15.778], [7.428, 5.369, 11.708], [4.245, 7.67, 7.842], [7.83, 5.786, 5.53], [5.058, 8.782, 9.891], [1.404, 4.589, 6.394], [5.127, 8.555, 17.646], [10.158, 6.627, 12.099], [8.938, 6.659, 6.385], [8.978, 0.225, 6.613], [4.162, 3.44, 14.801], [2.813, 1.052, 8.692], [2.206, 5.492, 10.709], [2.362, 2.306, 9.679], [4.174, 1.928, 12.802], [4.96, 6.667, 11.884], [6.59, 6.83, 12.14], [8.029, 9.513, 7.171], [5.611, 0.345, 18.899], [9.454, 1.56, 23.45], [4.206, 9.393, 22.349], [0.707, 7.954, 23.874], [5.955, 1.558, 23.451], [5.766, 6.707, 16.622], [9.454, 6.809, 23.449], [5.98, 7.622, 14.851], [2.456, 8.277, 22.057], [7.704, 9.396, 22.353], [2.455, 6.806, 23.446], [4.012, 9.383, 20.292], [0.701, 5.514, 23.816], [0.705, 4.143, 22.348], [0.762, 4.843, 18.249], [7.7, 5.516, 23.823], [4.185, 3.745, 16.863], [0.785, 8.614, 20.302], [7.706, 2.708, 23.876], [9.869, 0.244, 14.201], [5.955, 3.029, 22.061], [1.322, 8.538, 15.378], [7.706, 7.958, 23.877], [4.204, 7.955, 23.875], [7.703, 4.146, 22.351], [9.862, 8.928, 18.043], [9.488, 7.951, 19.809], [6.077, 2.114, 19.909], [9.031, 0.897, 16.723], [2.455, 3.026, 22.056], [4.203, 2.705, 23.875], [5.768, 8.822, 19.543], [7.7, 0.267, 23.825], [9.443, 0.307, 21.866], [4.564, 3.701, 20.2], [7.485, 7.84, 17.368], [0.707, 2.705, 23.874], [2.45, 0.302, 21.864], [2.667, 7.883, 19.874], [6.939, 5.619, 18.175], [4.461, 5.461, 17.873], [7.57, 4.011, 17.007], [0.554, 6.306, 16.58], [5.901, 4.776, 15.874], [7.585, 2.796, 15.437], [0.705, 9.393, 22.349], [9.453, 8.281, 22.061], [5.95, 0.306, 21.865], [0.701, 0.264, 23.818], [4.205, 4.144, 22.348], [2.451, 5.552, 21.864], [7.883, 1.453, 19.813], [5.918, 3.003, 17.996], [5.955, 6.806, 23.45], [5.949, 5.555, 21.863], [5.615, 5.271, 19.597], [0.042, 1.288, 19.168], [2.034, 6.414, 18.645], [4.205, 0.264, 23.821], [8.445, 5.593, 15.975], [5.956, 8.28, 22.062], [4.725, 7.059, 19.91], [9.442, 5.556, 21.864], [8.011, 0.92, 14.821], [9.321, 2.823, 19.811], [9.454, 3.031, 22.061], [2.455, 1.557, 23.448], [5.086, 10.458, 16.985], [4.204, 5.513, 23.82], [9.402, 3.688, 17.974], [9.639, 6.385, 18.69], [0.507, 4.049, 20.104], [4.305, 8.193, 12.255], [2.224, 1.689, 14.512], [7.345, 1.87, 13.126], [1.226, 0.11, 11.1], [3.756, 1.576, 16.804], [3.415, 10.479, 11.148], [3.654, 10.028, 15.422], [7.457, 3.927, 20.219], [6.231, 3.511, 14.089], [9.052, 7.144, 16.727], [2.226, 3.923, 17.296], [10.364, 0.244, 17.694], [7.699, 8.809, 20.201], [1.364, 0.472, 16.598], [6.548, 0.133, 15.843], [8.415, 0.354, 11.108], [0.137, 9.113, 13.972], [2.084, 7.465, 16.788], [4.229, 8.377, 14.403], [9.105, 8.266, 15.224], [7.53, 8.073, 13.716], [2.424, 8.812, 18.056]]}, "structure_after_r2SCAN": {"cell_angstrom": [10.5, 10.5, 29.0], "elements": "Si O O O O O O Si O Si O O Si O Si Si O O O O O O O Si O Si Si Si O Si O O Si O Si O O O Si Si O O O O O O Si Si O O O O O O Si Si O O O O O Si Si O O O O Si O Si O Si O Hf Hf O Hf Hf Hf O O Hf Hf O O Hf Hf O Hf O O O O O O O Hf O Hf Hf O O O Hf O O O O O O Hf O O Hf O O O Hf O O O Hf O O O Hf O Hf O O O O O O O Hf Hf O Hf Hf O O O O O O O Mg O O O O Mg Nb O Nb O O O O Nb Nb Mg O Mg O", "tags": "0001010101010001011001101010100111000001011010011110001100101100101111101222212122212212112121222111122122112211111112222221122111212121122121111111111111111111111111", "positions_angstrom": [[4.192, 7.309, 6.245], [10.113, 2.678, 6.921], [5.676, 0.878, 5.123], [3.81, 5.784, 12.714], [7.445, 2.252, 6.628], [1.279, 9.436, 12.779], [2.158, 2.069, 6.399], [3.729, 8.92, 10.824], [2.629, 6.923, 6.017], [3.027, 2.74, 13.695], [1.363, 6.406, 8.345], [2.435, 8.102, 10.254], [7.486, 5.762, 8.579], [6.693, 7.176, 8.466], [5.198, 10.013, 5.942], [9.015, 0.207, 9.627], [8.448, 8.192, 6.378], [7.545, 5.273, 10.102], [8.924, 5.525, 12.246], [10.499, 6.681, 5.978], [5.989, 3.708, 5.255], [1.492, 1.96, 10.952], [0.998, 6.185, 12.885], [3.377, 1.341, 7.195], [9.442, 7.939, 12.779], [1.363, 6.176, 6.718], [7.119, 0.613, 12.098], [5.959, 2.256, 6.005], [5.784, 0.792, 11.19], [1.162, 3.162, 7.081], [6.44, 9.789, 6.963], [6.416, 4.342, 12.39], [1.512, 6.765, 9.895], [0.04, 6.951, 10.566], [8.837, 1.728, 7.226], [5.156, 6.067, 5.885], [8.263, 9.516, 8.781], [6.666, 4.734, 7.625], [5.213, 7.354, 9.083], [2.275, 5.307, 12.304], [4.788, 8.552, 5.339], [3.42, 6.992, 15.8], [4.812, 6.297, 10.271], [4.737, 2.256, 7.105], [3.886, 2.567, 10.296], [1.644, 3.34, 8.637], [6.424, 5.077, 6.031], [4.298, 1.37, 11.296], [7.136, 9.939, 13.243], [0.02, 10.297, 9.781], [2.141, 3.835, 12.919], [8.926, 6.031, 7.896], [8.643, 1.626, 8.833], [3.774, 10.405, 6.611], [2.533, 0.8, 15.737], [7.393, 5.353, 11.71], [4.245, 7.67, 7.842], [7.83, 5.786, 5.53], [5.032, 8.778, 9.893], [1.404, 4.589, 6.394], [4.947, 8.519, 17.61], [10.109, 6.623, 12.091], [8.938, 6.659, 6.385], [8.978, 0.225, 6.613], [3.999, 3.427, 14.78], [2.813, 1.052, 8.692], [2.167, 5.489, 10.698], [2.343, 2.298, 9.678], [4.085, 1.899, 12.808], [4.913, 6.638, 11.876], [6.541, 6.808, 12.144], [8.029, 9.513, 7.171], [5.399, 0.313, 18.856], [9.218, 1.535, 23.424], [3.97, 9.368, 22.322], [0.471, 7.929, 23.847], [5.719, 1.533, 23.424], [5.603, 6.686, 16.594], [9.218, 6.784, 23.422], [5.808, 7.608, 14.827], [2.22, 8.252, 22.03], [7.468, 9.371, 22.326], [2.219, 6.781, 23.42], [3.779, 9.358, 20.264], [0.466, 5.489, 23.789], [0.469, 4.118, 22.321], [0.547, 4.807, 18.235], [7.464, 5.491, 23.796], [3.987, 3.732, 16.833], [0.556, 8.589, 20.276], [7.47, 2.683, 23.85], [9.733, 0.262, 14.212], [5.719, 3.004, 22.034], [1.068, 8.515, 15.474], [7.47, 7.932, 23.85], [3.968, 7.93, 23.848], [7.467, 4.121, 22.324], [9.674, 8.916, 18.003], [9.258, 7.95, 19.765], [5.854, 2.077, 19.882], [8.875, 0.896, 16.724], [2.219, 3.001, 22.029], [3.967, 2.68, 23.848], [5.537, 8.798, 19.516], [7.464, 0.242, 23.798], [9.207, 0.282, 21.839], [4.325, 3.68, 20.186], [7.325, 7.807, 17.379], [0.471, 2.68, 23.848], [2.214, 0.277, 21.838], [2.442, 7.85, 19.866], [6.722, 5.608, 18.17], [4.252, 5.459, 17.832], [7.366, 4.009, 17.001], [0.342, 6.239, 16.571], [5.706, 4.747, 15.864], [7.374, 2.755, 15.466], [0.469, 9.368, 22.322], [9.218, 8.256, 22.034], [5.714, 0.281, 21.838], [0.466, 0.239, 23.791], [3.969, 4.119, 22.321], [2.216, 5.527, 21.837], [7.652, 1.428, 19.801], [5.706, 3.02, 18.003], [5.719, 6.781, 23.423], [5.713, 5.53, 21.836], [5.384, 5.237, 19.566], [-0.173, 1.256, 19.168], [1.807, 6.366, 18.66], [3.969, 0.238, 23.794], [8.193, 5.616, 15.965], [5.72, 8.254, 22.035], [4.504, 7.034, 19.879], [9.206, 5.531, 21.837], [7.854, 0.901, 14.831], [9.098, 2.797, 19.802], [9.218, 3.005, 22.034], [2.219, 1.532, 23.421], [4.903, 10.415, 16.938], [3.968, 5.488, 23.793], [9.185, 3.664, 17.966], [9.441, 6.374, 18.683], [0.284, 4.01, 20.094], [4.252, 8.163, 12.235], [2.078, 1.665, 14.458], [7.242, 1.873, 13.125], [1.182, 0.117, 11.188], [3.599, 1.56, 16.751], [3.361, 10.456, 11.161], [3.465, 9.989, 15.388], [7.241, 3.904, 20.201], [6.094, 3.501, 14.073], [8.888, 7.151, 16.69], [2.022, 3.91, 17.268], [10.209, 0.229, 17.678], [7.46, 8.789, 20.18], [1.214, 0.483, 16.588], [6.391, 0.075, 15.834], [8.343, 0.378, 11.106], [-0.014, 9.124, 13.996], [1.9, 7.392, 16.783], [4.045, 8.334, 14.361], [8.889, 8.272, 15.176], [7.381, 8.064, 13.702], [2.253, 8.746, 18.034]]}, "run_times": ["melt and quench of 2 cells with the learned potential PET-MAD, 64 runs (166 atoms): 3,460 to 5,289 s each on 4 vCPUs (AMD EPYC).", "r²SCAN relaxation, 128 runs (166 atoms): 103 to 1,461 s each on 16 vCPUs (AMD EPYC, Intel Xeon).", "HSE06 single point, 4 runs (166 atoms): 423 to 511 s each on 16 vCPUs (AMD EPYC)."]}